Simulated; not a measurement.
{"film": "Ni", "face": "Ni(111)", "precursor": "Ni(acac)2", "co_reactants": ["NH3"], "abbreviations": {"Hacac": "acetylacetone (enol), C5H8O2", "acac": "acetylacetonate, C5H7O2"}, "about": "A calculated cycle of thermal atomic layer deposition (ALD), in growth on one face of the film itself, so it says nothing of nucleation on another material. Its values are calculated, and use a measurement only where they say so. The precursor and the process may never have been tried, and volatility wasn't calculated. * marks an adsorbed species, (g) a gas and (s) a solid. Formulas show which atoms are joined, and no multiple bonds.", "caveat": "In rev-vdW-DF2's tests of this slab with Cl, CO and an adatom, a finer k-mesh than the energies' moved an energy of adsorption by up to 0.01 eV (0.8%), a wider cell (where the site was the same) by 0.007 eV (0.4%), and more held layers by 0.01 eV (0.6%), where the percentages are of those energies' mean size. r²SCAN+rVV10 makes the clean slab a stronger magnet than rev-vdW-DF2 does (0.81 μB an atom against 0.65), and can stand apart on it: counted from CH₄ and H₂, it puts a C atom 0.48 eV higher, against at most 0.13 on the pure metals without spin.", "series": ["Thermal ALD on Ni(111) with NH3, in which the metal's precursor changes", "Thermal ALD on Ni(111) from Ni(acac)2, in which the co-reactant changes", "Thermal ALD from Ni(acac)2 and NH3, in which the film or its face changes"], "conditions": "Ni(acac)2 at 10 Pa for 2 s, then NH3 at 100 Pa for 10 s, each followed by 5 s in vacuum.", "method": {"slab": "The slab was cut from the crystal at rev-vdW-DF2's lattice (a = 3.497 Å), and is 6.1 Å thick, with its lowest 50% of atoms held. It's a magnet in rev-vdW-DF2, with up to 0.7 μB on an atom, and the learned potentials that proposed its structures take no spin.", "dft": "Plane-wave PAW DFT in our DFT code. Each adsorbed fragment and each step was calculated alone on a slab about 11 to 14 Å wide. Learned potentials proposed poses and paths, and rev-vdW-DF2 gave the structures and the adsorbates' harmonic vibrations. r²SCAN+rVV10, optB88-vdW and RPBE are single points on those. optB88-vdW is close kin to rev-vdW-DF2, so their agreement shows little. RPBE has no dispersion, and can leave a molecule unbound on those structures, which acts as a false barrier to its landing, so its kinetics means little for bulky precursors.", "network": "The steps were listed by rule: the loss of each ligand, the scissions of small fragments, chosen transfers of H and of ligands, and the ways to volatile products. A step outside that list may be faster. A metal complex or silane that any of our cycles doses is taken only in the pose in which it lands, even where a step makes it on the face. Some have a form that is lower by 0.2 to about 2 eV, so such a step can be far too slow. A larger ligand breaks down only by the one or two routes that a rough search with the learned potential PET-MAD found easiest, and takes H in one order. That choice matters: for one Ru precursor, adding other cycles' carbon fragments cut the growth 7 to 600 times, and the precursor's own deposition thousands of times.", "rates": "Harmonic transition-state theory, on the adsorbates' own modes less a saddle's lowest, with those under 50 cm⁻¹ raised to that, and ideal gases with their full entropy. There's no tunnelling, and equivalent paths count once. Diffusion and a molecule's landing in its adsorbed state are assumed to have no barrier. An atom joins or leaves a solid, with no barrier, as a bare adatom. On a flat face a lone one usually lies well above the solid, so the last ligand may leave more easily at a real step or island. A metal atom can also do so with one of the face's O, as at a kink, and in a further run with one halogen. Either can give etching, which may or may not be real. Where DFT's layers of a compound film's own elements, or of Al or Zn, gather into islands, atoms also pass straight between those and the solids, which can speed etching as well as growth, though a step's values are a lone adatom's. Other atoms first have to leave theirs.", "simulation": "Our own mean-field rate equations, with 15 sites a nm² and nothing fitted to measurements, ran from the clean face for up to 100 cycles. Residues can go on building up for thousands, so even a growth that isn't marked as still changing may later fall, or stop. By-products never return, one with a metal, Si or B but no C or H leaves no faster than its vapour pressure in that functional allows (where it isn't also a reactant, and the calculated solids and 100 Pa of O2 can make it up; RPBE's is often many powers of ten above the others', and can give false etching), and the face keeps its structure. In a cycle, residues stay on top and block the face, and a solid that their chemical potentials favour is only noted. The precursor was also run by itself, on the steps that all its cycles on this face share, and once more with its metal's carbides, nitrides, oxides and phosphides free to grow and one atomic layer of the film within reach. Any carbon of its own can also become graphite, with no barrier, in a third such run, and in no other. In those three its own O, and its N except on a nitride, are crowded as its other fragments are. No other solid has a surface of its own, so the model can miss the growth of an oxide that ends a real window. The cycles ended sooner only where they repeated exactly, or were very slow to integrate. Any others are marked as still changing if their deposit varied by over 5% plus 0.005 atoms a nm² in the last 30, unless they swing. A swing's mean can depend on the time steps. Bare foreign adatoms that are under 1e-20 a site name no solid, unless the face also holds islands of them, or bare carbon chains.", "crowding": "A fragment's binding weakens as in DFT's layers of it, or of one with the same two or more atoms other than H, and steeply beyond the densest, which a small cell can make too sharp for a large ligand. Any other, and NH3, is raised by the layer's spreading pressure times its van der Waals footprint, and if it's volatile by at most its binding. Any attraction in DFT's layers is left out, unless single atoms gather into islands. A gas with a calculated vapour pressure counts as volatile above 1e-4 Pa, a sharp switch that can itself start or stop the growth. Only this cycle's own layers lend their curves, so another cycle on this face may crowd the same fragment differently. A molecule that may lie on top of the layer takes almost no room, so one that evaporates slowly can pile up past a layer. A metal complex's saddle is raised as its reactants are, and any other by the mean of its two sides. There are no hydrogen bonds between unlike species, so NH3 and H2O are hindered too much. In 5678 of our rev-vdW-DF2 calculations of a fragment or a saddle in a layer of another, made after this rule was chosen, the mean rise was 0.52 eV, and 0.80 eV by this rule, whose mean error was 0.50 eV (77% of the rises' mean size). 40% of those layers were of O, CO, Cl or F, and 75% on pure metals. A full layer can jam, since a step's products need their whole size in it, which can give a false lack of growth. Growth can be very sensitive to those sizes: making one residue 7% smaller cut one cycle's a hundredfold, and giving fragments that differ only in H their own sizes, in place of one, moved some onsets by over 200 K, in several functionals alike. The model also assumes that H crowds only H, that bare metal atoms crowd only each other, that a co-reactant's own O, N, halogen, Si, B, Al or Zn species crowd only each other (but for O beside a halide or oxide precursor), and that all the rest crowd each other. In DFT's layers those groups do crowd each other. The assumption stands in for a real layer's defects and for reactions on top of it, so the groups' amounts can add up to more than a real face holds. One further run has a single group. Where a layer was calculated in two cells, and its lone fragment binds more strongly in the wider one than in the narrower, that gain is left out, as is any smaller repulsion."}, "checks_against_measurements": ["This model missed our pass mark against published processes (70% of each outcome right, and temperatures within 50 K, better than guessing their median and 75% in order). So did an earlier version, whose cases guided its changes. It ran at its own doses, on flat faces, and is fitted to no case, but wasn't built blind to any. Growth counted, self-limited or not, at any temperature that the paper tried, unless one foreign solid stayed favoured. The figures are rev-vdW-DF2's. Its new cases are too few for a pass. Of 6 processes that grew the metal, it grew it in 3, but all of those are just old cases with one more dose. In 6 that grew an oxide or a nitride, it grew no metal, but nothing else either. For 7 precursors, its temperatures of decomposition were a mean 219 K from the published ones (42% of the absolute temperature; +162 K with its sign), or 120 K (23%; +40 K) if their carbon can become graphite, against 85 K for guessing their median. Many of the published ones are only upper bounds, and one is disputed. On the old cases, which are no test of the changes, it grew the metal in 19 of the 24 that did (RPBE in 4, and rev-vdW-DF2 in 2 if every adsorbate crowds every other), and wrongly in 3 of the 11 that didn't. It was off by 78 K (16%; +58 K) in 18 lowest reported temperatures of growth, against 47 K for guessing, and by 267 K (50%; +255 K) in 8 of decomposition, or 126 K (24%; +37 K) with graphite, against 86 K. Temperatures outside 50 to 650 °C count as those ends, and without graphite 9 of the 15 precursors didn't decompose below 650 °C. Most of the processes that grew the metal burn the ligands of Ru, Rh or Ir, and none confirms the model's growth from a chloride, or of a silicide or an aluminide.", "The model also missed our pass mark on published processes for Co, Cu, Ni, Pt, W and four nitrides, with no silicide or aluminide among them. They were listed beforehand, but the model was then changed after runs on closely related cycles, and a few weren't calculated. In rev-vdW-DF2 it grew the metal in 13 of 15 that did (7 if every adsorbate crowds every other, and 4 in RPBE), though two of those were only a Cu precursor's own decomposition. The count stayed at 13 until more of nitrogen's steps were added, which made it 14, but that came after these results had been seen, so the gain is no test. It grew the metal in just 2 of 12 more that had been set aside as poorer tests. It grew a conducting nitride in 2 of 10 that did, and only from 450 °C. Of 28 that gave an oxide, another nitride or nothing, it wrongly grew the conductor in 11 (4 with that crowding), and nothing in 14. With O₂ or O₃ as the only co-reactant, all 12 processes of Co, Cu, Ni and W really gave oxides, but it gave the metal in 7. It was off by a mean 122 K (23% of the absolute temperature; +89 K with its sign) in 11 lowest reported temperatures of growth, most of all on the nitrides, against 79 K for guessing their median. In 11 temperatures of decomposition, many only bounds and none on Cu or Ni, it was off by 264 K (51%; +264 K), or 135 K (26%; +84 K) with graphite, against 66 K. Those figures count as 650 °C the 2 that didn't grow below that, and the 7 that didn't decompose (1 with graphite).", "Against the tabulated enthalpies of 26 whole reactions of 12 precursors (halides, carbonyls and RuO₄), for each molecule of precursor, the mean absolute error was 1.57 eV (47% of the mean size) in rev-vdW-DF2, 1.59 (47%) in r²SCAN+rVV10, 1.94 (57%) in optB88-vdW and 1.76 (52%) in RPBE. Every one was too far uphill in every method, so the methods' spread doesn't show this error. VASP repeated three of them in all but RPBE, and was a further 0.05 to 0.36 eV uphill (2% to 13% of the error). In rev-vdW-DF2, 93 differences between them of over 0.3 eV (5.1 on average) were 15% off, and 95% had the right sign. So rev-vdW-DF2 missed our pass mark (0.5 eV and 15%). For 3 that burn two precursors' ligands, the mean absolute error was 5.53 eV (8.9% of the mean size) in rev-vdW-DF2, 4.46 (7.1%) in r²SCAN+rVV10, 5.67 (9.1%) in optB88-vdW and 4.88 (7.8%) in RPBE. So rev-vdW-DF2 missed our pass mark (the same).", "Against 15 barriers of small molecules on Ru, Rh, Ir and NiAl, derived from measurements (three are those of functionals that match molecular beams, one of them RPBE), the mean absolute error was 0.41 eV (46% of the mean size) in rev-vdW-DF2, 0.50 (55%) in r²SCAN+rVV10, 0.35 (39%) in optB88-vdW and 0.16 (18%) in RPBE. On average rev-vdW-DF2 put the 7 from the gas 0.56 eV (77%) too low, the 5 splittings on the surface 0.29 eV (31%) too low and the 3 recombinations 0.28 eV (22%) too high. In rev-vdW-DF2, 29 differences between them of over 0.2 eV (0.87 on average) were 58% off, and 86% had the right sign. So rev-vdW-DF2 missed our pass mark (0.2 eV and 25%, with differences under 50% off and 85% right in sign). RPBE met it. Trends between faces are barely tested. No measured case had a halogen, a precursor or a large ligand, or was on Mo or a silicide.", "Against 9 binding energies of H, O and small molecules on Ru, Rh and Ir, derived from measurements, the mean absolute error was 0.33 eV (29% of the mean size) in rev-vdW-DF2, 0.49 (43%) in r²SCAN+rVV10, 0.33 (29%) in optB88-vdW and 0.29 (25%) in RPBE. In rev-vdW-DF2, all of them were too strong. RPBE's error is mostly that of NH₃ and two alkanes, which it binds too weakly or not at all. In rev-vdW-DF2, 7 differences between them of over 0.2 eV (0.61 on average) were 25% off, and 100% had the right sign. So rev-vdW-DF2 missed our pass mark (0.2 eV and 25%, with differences under 50% off and 85% right in sign). Trends between faces are barely tested. No measured case had a halogen, a precursor or a large ligand, or was on Mo or a compound."], "this_network": {"fragments": 61, "steps": {"with a saddle": 97, "with no saddle on their lowest proposed path": 1}, "layers": 17}, "how_steps_are_given": "Each functional's list is the reaction energy and the barrier (electronic, in eV), and log10 of the rate constant per second at 200, 300 and 400 °C. All are for the bare face, and count from reactants that lie apart, so crowding changes them. A rate is the constant times each reactant's coverage, and a landing's is for one site at its dose's pressure. The bonds and the prefactor are rev-vdW-DF2's, and the prefactor goes with the electronic barrier at 300 °C. The lists of fastest steps rank only scissions, chosen transfers and desorption, and not additions or most other reverse steps, which may be faster.", "cycle": {"simulation": "rev-vdW-DF2's at 350 °C", "outcome": "self-limited growth", "its last cycle's balance for each Ni atom, to two figures, without traces but with side reactions, which an endless supply of gas can make huge": "Ni(acac)2(g) + 61 NH3(g) → Ni(s) + 6 HCN(g) + 4 CO(g) + 96 H2(g) + 28 N2(g)", "route": "One closed route along that cycle's net flows, for one unit of Ni. Others run beside it, so its net reaction needn't be the balance.", "net": {"reaction": "Ni(acac)2(g) + 6 NH3(g) → Ni(s) + 6 HCN(g) + 4 CO(g) + 13 H2(g)", "electronic energy, and free energy at 200, 300 and 400 °C with each gas at 1 bar, in eV": {"rev-vdW-DF2": [19.12, 5.39, 3.2, 0.98], "r²SCAN+rVV10": [21.38, 7.65, 5.46, 3.24], "optB88-vdW": [18.32, 4.59, 2.4, 0.18], "RPBE": [17.22, 3.49, 1.3, -0.92]}, "agreement": "The functionals agree on the sign at 300 °C, where they differ by up to 4.16 eV, or 135% of its mean size.", "by_other_methods": {"about": "Enthalpy at 298 K, partly from measurement. The gases and the solid's free atoms are in each method, in Gaussians, with rev-vdW-DF2's vibrations. The atoms condense by their elements' measured enthalpies of sublimation (CRC Handbook, 2000), and a compound forms from its elements in rev-vdW-DF2. It has no spin–orbit coupling, whose lowering of a heavy atom would put deposition further downhill. No rate or simulation uses it. Against the tabulated enthalpies of 12 reductions of gaseous halides and oxides by H₂, the mean absolute error was 0.46 eV (20% of the mean size) in ωB97M-V, 0.55 (23%) in ωB97M(2) and 0.35 (15%) in CCSD(T). So ωB97M-V missed our pass mark (0.5 eV and 15%). On the 26 reactions by which the slabs' methods were checked, the mean absolute error was 0.72 eV (21% of the mean size) in ωB97M-V, 0.85 (25%) in ωB97M(2) and 0.32 (9.4%) in CCSD(T). On the 3 that burn ligands, the mean absolute error was 1.68 eV (2.7% of the mean size) in ωB97M-V, 1.68 (2.7%) in ωB97M(2) and 0.32 (2.1%) in CCSD(T) (on the 1 that gave a value). No scored case had Rh or Ir. The double hybrid ωB97M(2) can break down on Ni and Co complexes: it gives 4.0 eV for Ni(CO)4 → Ni + 4 CO, over twice CCSD(T)'s 1.9. No scored case had Co.", "enthalpy_at_25_°C_eV": {"CCSD(T)": 14.11, "ωB97M-V": 15.0, "ωB97M(2)": 14.95}}}, "doses": [{"dose": "Ni(acac)2", "sum": "Ni(acac)2(g) → Ni(s) + 4 CO(g) + 7 H2(g) + 3 C2*", "steps": [{"step": "Ni(acac)2(g) → Ni(acac)2*", "rev-vdW-DF2": [-2.17, 0.0, 3.7, 3.7, 3.6], "r²SCAN+rVV10": [-2.93, 0.0, 3.7, 3.7, 3.6], "optB88-vdW": [-2.18, 0.0, 3.7, 3.7, 3.6], "RPBE": [1.53, 1.53, -20.2, -17.4, -15.4]}, {"step": "Ni(acac)2* → Ni(CH3C(O)CHC(CH2)O)(acac)* + H*", "rev-vdW-DF2": [-0.3, 0.44, 10.3, 10.9, 11.4], "r²SCAN+rVV10": [-0.62, 0.17, 13.0, 13.1, 13.1], "optB88-vdW": [-0.28, 0.49, 9.8, 10.5, 11.0], "RPBE": [-0.27, 0.43, 10.5, 11.1, 11.5], "bonds_at_the_saddle": "C–H 1.45 Å", "log10_prefactor": 14.8}, {"step": "Ni(CH3C(O)CHC(CH2)O)(acac)* → Ni(acac)* + CH3C(O)CHC(CH2)O*", "rev-vdW-DF2": [0.56, 0.98, 3.1, 5.0, 6.2], "r²SCAN+rVV10": [0.72, 1.06, 2.3, 4.2, 5.6], "optB88-vdW": [0.54, 0.96, 3.4, 5.2, 6.4], "RPBE": [-0.55, 0.63, 6.8, 8.0, 8.8], "bonds_at_the_saddle": "Ni–O 2.53 Å", "log10_prefactor": 13.6}, {"step": "Ni(acac)* → Ni(CH3C(O)CHC(CH2)O)* + H*", "rev-vdW-DF2": [-0.26, 0.46, 8.8, 9.4, 9.8], "r²SCAN+rVV10": [-0.41, 0.36, 9.8, 10.2, 10.5], "optB88-vdW": [-0.16, 0.6, 7.3, 8.1, 8.7], "RPBE": [0.6, 1.32, -0.3, 1.8, 3.3], "bonds_at_the_saddle": "C–H 1.45 Å", "log10_prefactor": 13.4}, {"step": "Ni(CH3C(O)CHC(CH2)O)* → Ni* + CH3C(O)CHC(CH2)O*", "rev-vdW-DF2": [0.57, 0.85, 4.1, 5.7, 6.8], "r²SCAN+rVV10": [0.6, 0.94, 3.2, 4.9, 6.1], "optB88-vdW": [0.65, 0.84, 4.2, 5.8, 6.8], "RPBE": [0.79, 0.92, 3.3, 5.0, 6.2], "bonds_at_the_saddle": "Ni–O 2.52 Å", "log10_prefactor": 13.1}, {"step": "CH3C(O)CHC(CH2)O* → CH2C(O)CHC(CH2)O* + H*", "times": "2", "rev-vdW-DF2": [-0.03, 0.59, 7.7, 8.6, 9.2], "r²SCAN+rVV10": [-0.01, 0.77, 5.8, 7.0, 7.9], "optB88-vdW": [0.06, 0.66, 7.0, 8.0, 8.7], "RPBE": [0.25, 0.73, 6.3, 7.4, 8.2], "bonds_at_the_saddle": "C–H 1.47 Å", "log10_prefactor": 13.8}, {"step": "CH2C(O)CHC(CH2)O* → CH2C(O)CHCO* + CH2*", "times": "2", "rev-vdW-DF2": [0.37, 0.98, 4.1, 5.8, 7.0], "r²SCAN+rVV10": [0.48, 1.06, 3.2, 5.1, 6.4], "optB88-vdW": [0.49, 1.02, 3.7, 5.4, 6.7], "RPBE": [0.43, 0.96, 4.3, 5.9, 7.1], "bonds_at_the_saddle": "C–C 2.04 Å", "log10_prefactor": 14.4}, {"step": "CH2C(O)CHCO* → CH2C(CH)O* + CO*", "times": "2", "rev-vdW-DF2": [-0.39, 0.61, 7.4, 8.5, 9.2], "r²SCAN+rVV10": [-0.12, 0.84, 4.9, 6.4, 7.5], "optB88-vdW": [-0.4, 0.62, 7.3, 8.4, 9.2], "RPBE": [-0.54, 0.52, 8.3, 9.2, 9.9], "bonds_at_the_saddle": "C–C 1.86 Å", "log10_prefactor": 13.8}, {"step": "CH2C(CH)O* → CH2CO* + CH*", "times": "2", "rev-vdW-DF2": [-0.19, 0.53, 8.0, 9.0, 9.7], "r²SCAN+rVV10": [0.01, 0.6, 7.3, 8.4, 9.2], "optB88-vdW": [-0.16, 0.54, 7.9, 8.9, 9.6], "RPBE": [-0.27, 0.49, 8.5, 9.4, 10.0], "bonds_at_the_saddle": "C–C 1.92 Å", "log10_prefactor": 13.7}, {"step": "CH2CO* → CHCO* + H*", "times": "2", "rev-vdW-DF2": [-0.42, 0.43, 10.0, 10.6, 11.0], "r²SCAN+rVV10": [-0.39, 0.49, 9.4, 10.1, 10.6], "optB88-vdW": [-0.33, 0.55, 8.8, 9.6, 10.2], "RPBE": [-0.35, 0.49, 9.4, 10.0, 10.5], "bonds_at_the_saddle": "C–H 1.39 Å", "log10_prefactor": 14.4}, {"step": "CHCO* → CO* + CH*", "times": "2", "rev-vdW-DF2": [-0.83, 0.31, 10.2, 10.8, 11.2], "r²SCAN+rVV10": [-0.58, 0.49, 8.3, 9.2, 9.8], "optB88-vdW": [-0.88, 0.3, 10.3, 10.9, 11.2], "RPBE": [-0.91, 0.24, 10.9, 11.4, 11.7], "bonds_at_the_saddle": "C–C 1.80 Å", "log10_prefactor": 13.5}, {"step": "CO* → CO(g)", "times": "4", "rev-vdW-DF2": [2.01, 2.01, -4.7, -1.1, 1.4], "r²SCAN+rVV10": [2.03, 2.03, -4.9, -1.3, 1.2], "optB88-vdW": [1.93, 1.93, -3.9, -0.4, 2.0], "RPBE": [1.48, 1.48, 1.0, 3.6, 5.4], "log10_prefactor": 16.5}, {"step": "CH2* → CH* + H*", "times": "2", "rev-vdW-DF2": [-0.38, 0.29, 10.8, 11.2, 11.5], "r²SCAN+rVV10": [-0.29, 0.35, 10.0, 10.6, 11.0], "optB88-vdW": [-0.36, 0.31, 10.5, 10.9, 11.3], "RPBE": [-0.33, 0.32, 10.4, 10.9, 11.3], "bonds_at_the_saddle": "C–H 1.67 Å", "log10_prefactor": 13.7}, {"step": "2 CH* → C2H2*", "times": "3", "rev-vdW-DF2": [-0.32, 0.75, 5.0, 6.5, 7.4], "r²SCAN+rVV10": [-0.52, 0.66, 6.0, 7.3, 8.1], "optB88-vdW": [-0.28, 0.78, 4.6, 6.1, 7.2], "RPBE": [-0.31, 0.78, 4.7, 6.2, 7.2], "bonds_at_the_saddle": "C–C 1.90 Å", "log10_prefactor": 13.0}, {"step": "C2H2* → CHC* + H*", "times": "3", "rev-vdW-DF2": [0.31, 1.13, 2.9, 4.8, 6.1], "r²SCAN+rVV10": [0.29, 1.13, 2.9, 4.8, 6.2], "optB88-vdW": [0.34, 1.17, 2.4, 4.4, 5.8], "RPBE": [0.39, 1.24, 1.7, 3.9, 5.3], "bonds_at_the_saddle": "C–H 1.77 Å", "log10_prefactor": 14.7}, {"step": "CHC* → C2* + H*", "times": "3", "rev-vdW-DF2": [0.51, 1.3, 1.0, 3.1, 4.7], "r²SCAN+rVV10": [0.42, 1.28, 1.2, 3.3, 4.8], "optB88-vdW": [0.53, 1.35, 0.4, 2.6, 4.2], "RPBE": [0.57, 1.35, 0.4, 2.7, 4.3], "bonds_at_the_saddle": "C–H 1.46 Å", "log10_prefactor": 14.5}, {"step": "2 H* → H2*, with no saddle by assumption", "times": "7", "note": "Many starts of H2* fell apart as they relaxed on the learned potential PET-MAD, so the simulation lets it split and rejoin with no saddle, beside any path that has one. DFT didn't test that.", "reaction_energy_eV": {"rev-vdW-DF2": 0.82, "r²SCAN+rVV10": 0.85, "optB88-vdW": 0.79, "RPBE": 0.76}}, {"step": "H2* → H2(g)", "times": "7", "rev-vdW-DF2": [0.26, 0.26, 11.8, 12.2, 12.4], "r²SCAN+rVV10": [0.35, 0.35, 10.9, 11.4, 11.7], "optB88-vdW": [0.2, 0.2, 12.5, 12.7, 12.9], "RPBE": [0.0, 0.0, 13.0, 13.1, 13.1], "log10_prefactor": 14.4}, {"step": "Ni* → Ni(s)", "reaction_energy_eV": {"rev-vdW-DF2": -1.17, "r²SCAN+rVV10": -1.26, "optB88-vdW": -1.11, "RPBE": -1.05}}]}, {"dose": "NH3", "sum": "6 NH3(g) + 3 C2* → 6 HCN(g) + 6 H2(g)", "steps": [{"step": "NH3(g) → NH3*", "times": "6", "rev-vdW-DF2": [-0.98, 0.0, 5.3, 5.2, 5.2], "r²SCAN+rVV10": [-1.05, 0.0, 5.3, 5.2, 5.2], "optB88-vdW": [-0.99, 0.0, 5.3, 5.2, 5.2], "RPBE": [-0.47, 0.0, 5.3, 5.2, 5.2]}, {"step": "NH3* + N* → NH2* + NH*", "times": "6", "rev-vdW-DF2": [-0.27, 0.93, 3.7, 5.1, 6.2], "r²SCAN+rVV10": [-0.42, 0.9, 4.0, 5.3, 6.3], "optB88-vdW": [-0.25, 0.94, 3.6, 5.1, 6.1], "RPBE": [-0.13, 0.98, 3.1, 4.7, 5.7], "bonds_at_the_saddle": "N–H 1.16 Å, N–H 1.55 Å", "log10_prefactor": 13.3}, {"step": "NH2* → NH* + H*", "times": "6", "rev-vdW-DF2": [-0.38, 0.74, 7.2, 8.2, 9.0], "r²SCAN+rVV10": [-0.31, 0.8, 6.5, 7.7, 8.5], "optB88-vdW": [-0.32, 0.82, 6.3, 7.5, 8.3], "RPBE": [-0.23, 0.87, 5.7, 7.0, 8.0], "bonds_at_the_saddle": "N–H 1.36 Å", "log10_prefactor": 14.7}, {"step": "NH* → H* + N*", "times": "12", "rev-vdW-DF2": [0.29, 1.37, 0.8, 3.1, 4.7], "r²SCAN+rVV10": [0.36, 1.47, -0.3, 2.2, 3.9], "optB88-vdW": [0.32, 1.43, 0.2, 2.6, 4.3], "RPBE": [0.35, 1.4, 0.5, 2.8, 4.4], "bonds_at_the_saddle": "N–H 1.39 Å", "log10_prefactor": 15.1}, {"step": "C2* + H* → CHC*", "times": "3", "rev-vdW-DF2": [-0.51, 0.79, 5.5, 6.9, 7.9], "r²SCAN+rVV10": [-0.42, 0.86, 4.7, 6.3, 7.4], "optB88-vdW": [-0.53, 0.82, 5.1, 6.6, 7.6], "RPBE": [-0.57, 0.78, 5.6, 7.0, 7.9], "bonds_at_the_saddle": "C–H 1.46 Å", "log10_prefactor": 13.8}, {"step": "CHC* → CH* + C*", "times": "3", "rev-vdW-DF2": [0.44, 1.3, -0.6, 1.7, 3.4], "r²SCAN+rVV10": [0.66, 1.51, -2.8, -0.1, 1.8], "optB88-vdW": [0.42, 1.31, -0.7, 1.6, 3.3], "RPBE": [0.5, 1.35, -1.1, 1.3, 3.1], "bonds_at_the_saddle": "C–C 1.96 Å", "log10_prefactor": 13.2}, {"step": "CH* → C* + H*", "times": "3", "rev-vdW-DF2": [0.43, 1.3, 0.7, 3.0, 4.5], "r²SCAN+rVV10": [0.42, 1.27, 1.0, 3.2, 4.7], "optB88-vdW": [0.48, 1.36, 0.1, 2.5, 4.1], "RPBE": [0.58, 1.43, -0.7, 1.8, 3.5], "bonds_at_the_saddle": "C–H 1.73 Å", "log10_prefactor": 14.4}, {"step": "C* + N* → CN*", "times": "6", "rev-vdW-DF2": [-0.42, 1.44, -1.7, 1.0, 2.8], "r²SCAN+rVV10": [-0.78, 1.46, -1.9, 0.7, 2.6], "optB88-vdW": [-0.45, 1.45, -1.8, 0.9, 2.7], "RPBE": [-0.55, 1.4, -1.2, 1.3, 3.1], "bonds_at_the_saddle": "C–N 1.88 Å", "log10_prefactor": 13.6}, {"step": "CN* + H* → HCN*", "times": "6", "rev-vdW-DF2": [-0.07, 1.0, 3.3, 5.2, 6.5], "r²SCAN+rVV10": [0.06, 1.1, 2.3, 4.3, 5.7], "optB88-vdW": [-0.07, 1.02, 3.1, 5.0, 6.3], "RPBE": [-0.09, 1.0, 3.3, 5.2, 6.5], "bonds_at_the_saddle": "C–H 1.66 Å", "log10_prefactor": 13.9}, {"step": "HCN* → HCN(g)", "times": "6", "rev-vdW-DF2": [1.7, 1.7, -0.9, 2.2, 4.3], "r²SCAN+rVV10": [1.92, 1.92, -3.2, 0.3, 2.7], "optB88-vdW": [1.55, 1.55, 0.7, 3.5, 5.4], "RPBE": [0.83, 0.83, 8.3, 9.8, 10.8], "log10_prefactor": 17.1}, {"step": "2 H* → H2*, with no saddle by assumption", "times": "6", "values": "as above"}, {"step": "H2* → H2(g)", "times": "6", "values": "as above"}]}]}, "competing_reactions": {"fastest_steps_of_each_reactant_and_ligand": {"Ni(acac)2*": [{"step": "Ni(acac)2* → Ni(CH3C(O)CHC(CH2)O)(acac)* + H*", "values": "as above"}, {"step": "Ni(acac)2* → Ni(acac)* + acac*", "note": "Its lowest proposed path only rose, with no saddle, so the barrier is a lower bound for that path.", "rev-vdW-DF2": [0.31, 0.6, 7.4, 8.6, 9.4], "r²SCAN+rVV10": [0.21, 0.39, 9.7, 10.5, 11.1], "optB88-vdW": [0.26, 0.52, 8.3, 9.3, 10.0], "RPBE": [-0.87, 0.25, 11.2, 11.7, 12.1], "log10_prefactor": 13.9}, {"step": "Ni(acac)2* + H* → Ni(acac)* + Hacac*", "note": "Its top is the highest of several saddles.", "rev-vdW-DF2": [0.78, 1.18, 0.7, 3.1, 4.9], "r²SCAN+rVV10": [0.92, 1.28, -0.3, 2.3, 4.2], "optB88-vdW": [0.71, 1.09, 1.6, 3.9, 5.5], "RPBE": [-0.58, 0.56, 7.3, 8.6, 9.5], "bonds_at_the_saddle": "Ni–O 2.45 Å, O–H 0.99 Å", "log10_prefactor": 13.6}, {"step": "Ni(acac)2* → Ni(acac)2(g)", "rev-vdW-DF2": [2.17, 2.17, -2.7, 1.5, 4.3], "r²SCAN+rVV10": [2.93, 2.93, -10.7, -5.2, -1.3], "optB88-vdW": [2.18, 2.18, -2.7, 1.4, 4.3], "RPBE": [-1.53, 0.0, 13.0, 13.1, 13.1], "log10_prefactor": 20.6}], "NH3*": [{"step": "NH3* → NH3(g)", "rev-vdW-DF2": [0.98, 0.98, 5.8, 7.3, 8.4], "r²SCAN+rVV10": [1.05, 1.05, 5.0, 6.7, 7.9], "optB88-vdW": [0.99, 0.99, 5.7, 7.3, 8.4], "RPBE": [0.47, 0.47, 11.1, 11.8, 12.2], "log10_prefactor": 15.9}, {"step": "NH3* + N* → NH2* + NH*", "values": "as above"}, {"step": "NH3* + O* → NH2* + OH*", "rev-vdW-DF2": [0.24, 1.02, 3.0, 4.7, 5.9], "r²SCAN+rVV10": [-0.02, 0.79, 5.3, 6.7, 7.6], "optB88-vdW": [0.25, 1.0, 3.1, 4.8, 6.1], "RPBE": [0.4, 1.07, 2.4, 4.3, 5.6], "bonds_at_the_saddle": "N–H 2.39 Å, H–O 0.98 Å", "log10_prefactor": 13.6}, {"step": "NH3* → NH2* + H*", "rev-vdW-DF2": [0.02, 1.26, 0.5, 2.5, 4.0], "r²SCAN+rVV10": [-0.06, 1.28, 0.3, 2.4, 3.9], "optB88-vdW": [0.07, 1.32, -0.2, 2.0, 3.5], "RPBE": [0.22, 1.45, -1.5, 0.9, 2.6], "bonds_at_the_saddle": "N–H 1.50 Å", "log10_prefactor": 13.6}], "acac*": [{"step": "acac* → CH3C(O)CHC(CH2)O* + H*", "rev-vdW-DF2": [-0.05, 0.72, 7.3, 8.4, 9.2], "r²SCAN+rVV10": [-0.11, 0.85, 5.8, 7.2, 8.2], "optB88-vdW": [0.0, 0.74, 7.0, 8.2, 9.0], "RPBE": [0.05, 0.65, 7.9, 8.9, 9.7], "bonds_at_the_saddle": "C–H 1.47 Å", "log10_prefactor": 14.7}, {"step": "acac* + NH3* → Hacac* + NH2*", "rev-vdW-DF2": [0.49, 0.98, 3.1, 4.7, 5.8], "r²SCAN+rVV10": [0.65, 0.98, 3.1, 4.6, 5.7], "optB88-vdW": [0.51, 1.01, 2.8, 4.4, 5.5], "RPBE": [0.5, 1.08, 2.0, 3.7, 5.0], "bonds_at_the_saddle": "N–H 1.49 Å, O–H 1.10 Å", "log10_prefactor": 13.3}]}, "the_precursor_alone": {"about": "One dose and purge of the precursor on the clean face at 400 °C, in rev-vdW-DF2's simulation.", "gases_given_off_less_taken_up_per_nm2": {"H2(g)": 11, "CO(g)": 6.3, "Ni(acac)2(g)": -1.6, "CH2CO(g)": 0.056}, "left_on_each_nm2": {"C2*": 4.7, "C*": 0.093}, "one_of_its_routes": "Ni(acac)2(g) → Ni(s) + 4 CO(g) + 7 H2(g) + 3 C2*", "steps": [{"step": "Ni(acac)2(g) → Ni(acac)2*", "values": "as above"}, {"step": "Ni(acac)2* → Ni(CH3C(O)CHC(CH2)O)(acac)* + H*", "values": "as above"}, {"step": "Ni(CH3C(O)CHC(CH2)O)(acac)* → Ni(acac)* + CH3C(O)CHC(CH2)O*", "values": "as above"}, {"step": "Ni(acac)* → Ni(CH3C(O)CHC(CH2)O)* + H*", "values": "as above"}, {"step": "Ni(CH3C(O)CHC(CH2)O)* → Ni* + CH3C(O)CHC(CH2)O*", "values": "as above"}, {"step": "CH3C(O)CHC(CH2)O* → CH2C(O)CHC(CH2)O* + H*", "times": "2", "values": "as above"}, {"step": "CH2C(O)CHC(CH2)O* → CH2C(O)CHCO* + CH2*", "times": "2", "values": "as above"}, {"step": "CH2C(O)CHCO* → CH2C(CH)O* + CO*", "times": "2", "values": "as above"}, {"step": "CH2C(CH)O* → CH2CO* + CH*", "times": "2", "values": "as above"}, {"step": "CH2CO* → CHCO* + H*", "times": "2", "values": "as above"}, {"step": "CHCO* → CO* + CH*", "times": "2", "values": "as above"}, {"step": "CO* → CO(g)", "times": "4", "values": "as above"}, {"step": "CH2* → CH* + H*", "times": "2", "values": "as above"}, {"step": "2 CH* → C2H2*", "times": "3", "values": "as above"}, {"step": "C2H2* → CHC* + H*", "times": "3", "values": "as above"}, {"step": "CHC* → C2* + H*", "times": "3", "values": "as above"}, {"step": "2 H* → H2*, with no saddle by assumption", "times": "7", "values": "as above"}, {"step": "H2* → H2(g)", "times": "7", "values": "as above"}, {"step": "Ni* → Ni(s)", "values": "as above"}]}, "by_thermodynamics": {"about": "Each reactant's most favourable overall reaction by itself or with the film, whatever its rate, among the calculated solids and this network's gases, by rev-vdW-DF2's free energy at 300 °C.", "Ni(acac)2": {"reaction": "Ni(acac)2(g) → Ni(s) + 9/2 C(s) + 2 CO2(g) + 7/2 CH4(g)", "electronic energy, and free energy at 200, 300 and 400 °C with each gas at 1 bar, in eV": {"rev-vdW-DF2": [-2.75, -5.83, -6.41, -6.97], "r²SCAN+rVV10": [-2.54, -5.63, -6.2, -6.77], "optB88-vdW": [-2.71, -5.79, -6.37, -6.93], "RPBE": [-3.05, -6.14, -6.71, -7.27]}, "agreement": "The functionals agree on the sign at 300 °C, where they differ by up to 0.51 eV, or 8% of its mean size."}, "NH3": {"reaction": "NH3(g) → 3/2 H2(g) + 1/2 N2(g)", "electronic energy, and free energy at 200, 300 and 400 °C with each gas at 1 bar, in eV": {"rev-vdW-DF2": [0.84, -0.01, -0.12, -0.24], "r²SCAN+rVV10": [0.99, 0.14, 0.03, -0.09], "optB88-vdW": [0.77, -0.08, -0.19, -0.31], "RPBE": [0.8, -0.05, -0.16, -0.28]}, "agreement": "The functionals disagree on the sign at 300 °C, where they differ by up to 0.22 eV, or 176% of its mean size."}}, "decomposition_in_the_gas": {"method": "Single points in Gaussian bases in our DFT code, on PBE0-D3(BJ) structures, for the single steps that a search with the learned potential OrbMol-v2 found likeliest. Saddles have transition-state theory's rates, and bonds that break without one a ceiling, from rejoining at every collision. The rates are for 10 Pa of the vapour in 100 Pa of N2, and are forward ones alone, so less is lost where the products rejoin. Surfaces, chains and routes of several steps aren't counted, and can be far faster. Against 5 measured rates of silanes' and aluminium alkyls' eliminations at high pressure, the rates were off by a mean factor of 18.1 in ωB97M-V, 19.8 in PBE0-D3(BJ) and 86.0 in r²SCAN-D4. As free-energy barriers, in ωB97M-V, 8 differences between them of over 0.2 eV (0.68 on average) were 29% off, and 100% had the right sign. So ωB97M-V missed our pass mark (tenfold, with differences under 50% off and 85% right in sign). No transition metal's rate was checked, nor the slowing at low pressure. These rates aren't in the simulation.", "Ni(acac)2": {"fastest_at_400_°C": "Ni(acac)2 → Ni(acac)(CH3) + CH3C(O)CHCO", "doubts": ["Some of these results are doubtful; see the notes after them."], "log10 of a ceiling on the calculated channels' forward rate per second at 200, 300 and 400 °C": {"ωB97M-V": [-10.2, -6.0, -3.0], "PBE0-D3(BJ)": [-9.4, -5.3, -2.4], "r²SCAN-D4": [-10.0, -4.3, -0.3], "ωB97M(2)": [-12.4, -6.2, -1.9], "CCSD(T)": [-10.5, -4.7, -0.6]}, "notes_on_the_results": {"doubts": ["The fastest channel, Ni(acac)2 → Ni(acac)(CH3) + CH3C(O)CHCO, needs a change of spin, so its real rate may be lower by many powers of ten.", "ωB97M-V's barrier of Ni(acac)2 → Ni(acac)(CH3) + CH3C(O)CHCO is 31 kJ/mol above CCSD(T)'s 192 (both electronic), so the main value is unsure."]}}, "NH3": {"fastest_at_400_°C": "NH3 → NH2 + H", "log10 of a ceiling on the calculated channels' forward rate per second at 200, 300 and 400 °C": {"ωB97M-V": [-38.2, -29.6, -23.6], "PBE0-D3(BJ)": [-36.8, -28.6, -22.7], "r²SCAN-D4": [-36.3, -28.1, -22.3], "ωB97M(2)": [-38.4, -29.8, -23.8], "CCSD(T)": [-37.9, -29.4, -23.5]}}}}, "simulated_growth": {"about": "Simulated every 25 °C. Growth is the metal's atoms a nm² in the last cycle, and counts from 0.15. It's unlimited, as in chemical vapour deposition, if it's over 30 or if a dose of the precursor by itself still deposits over a quarter as much after 200 to 1,900 s of it, on the shared steps, which lack any traps or routes that this cycle's add. That deposit may then still be changing, by tenfold or more. What one reactant deposits otherwise is named at about that share, and etching is a net loss of the metal. Such rates assume an endless supply of gas. Self-limited growth needn't be saturated, since the cycle may clear the residues that stop a reactant by itself. A window is where growth is self-limited, the metal's share of the deposit is within 9 at.% of the film's, the precursor doesn't go on depositing with its residues, and no foreign solid is named. One is named only if it's favoured at the end of every dose (in unlimited growth, of the precursor's), among the elements and the incomplete set of compounds, nearly all binary, that were calculated. The face also has to hold over one atom a nm² of each of its foreign elements, even if only in whole ligands, so a solid may be favoured within a window too. Of several, the one that gains most for each of its atoms is named, though another may be more stable. All four functionals put every checked deposition from a halide, a carbonyl or RuO4 too far uphill, by about half of its enthalpy's mean size, so a lack of growth, or etching, may be false even where they agree.", "doubt": "With no Hubbard U, rev-vdW-DF2 forms NiO from its elements with a static energy of -1.50 eV, 40% less in size than r²SCAN+rVV10's -2.51, so it may miss an oxide. The precursor's carbon has no sink in the model's main runs, so any that stays shuts the face, and limits the growth by assumption. A lack of deposition by the precursor alone, or a window's upper end, is therefore no sign that it's stable. In the other limit, if its carbon can also become graphite with no barrier, which may be too easy, the precursor alone first goes on depositing at 225 °C in rev-vdW-DF2. Only bare C atoms and chains become graphite, so any other fragments can jam the face, and delay that by over 100 K. Near or below the simulated amounts of N*, DFT's layers rebuild the face or react, so their saturation is unsure, and a real face may go on reacting.", "rev-vdW-DF2": {"outcomes": {"50 to 225 °C": "no growth of Ni, with solid C favoured", "250 °C": "self-limited growth, with solid C favoured", "275 °C": "self-limited growth, with solid Ni3N (which is unstable to its elements at 300 °C, and so stands for an impure film) favoured", "300 to 650 °C": "self-limited growth"}, "°C": [100, 150, 200, 250, 300, 350, 400], "Ni in a cycle": [0, 0, 0.024, 0.9, 1.6, 1.7, 2.0], "Ni from the precursor alone, with no sink for its carbon": [0, 0, 0, 0, 0, 0, 0], "Ni from the precursor alone, if its residues can form solids, and its carbon graphite, with no barrier": [0, 0, 0.069, 2.1, 30, 280, 1900], "earlier_cycles_that_did_grow_where_the_last_doesn't,_if_ten_or_more": {"225 °C": 12}, "C left in broken ligands by its first dose": [9.5, 9.5, 9.4, 9.0, 9.5, 9.5, 9.5], "at_225_°C_where_the_cycles_give_no_growth": {"left_on_each_nm2": {"N*": 9.0, "CHC*": 2.8, "CO*": 1.3, "C2*": 0.63}, "most_limiting_step": "C* + N* → CN*, in the dose and purge of NH3. Its barrier on the bare face is 1.44 eV. Made ten times faster both ways, it raises the growth a few cycles later from 0.14 to 0.49, the most of 20 tried that pile up no residue. Over the last 20 of 200 more cycles the mean growth is 0.47 with that haste, and 0.14 without."}}, "r²SCAN+rVV10": {"outcomes": {"50 to 250 °C": "no growth of Ni, with solid C favoured", "275 to 300 °C": "self-limited growth, with solid C favoured", "325 to 650 °C": "self-limited growth"}, "°C": [100, 150, 200, 250, 300, 350, 400], "Ni in a cycle": [0, 0, 0, 0.041, 0.82, 1.6, 1.7], "Ni from the precursor alone, with no sink for its carbon": [0, 0, 0, 0, 0, 0, 0], "Ni from the precursor alone, if its residues can form solids, and its carbon graphite, with no barrier": [0, 0.014, 0.41, 8.4, 110, 990, 6300], "C left in broken ligands by its first dose": [8.1, 9.5, 9.5, 9.5, 9.5, 9.5, 9.5], "at_250_°C_where_the_cycles_give_no_growth": {"left_on_each_nm2": {"N*": 8.8, "CHC*": 2.6, "C2*": 1.9, "NH*": 0.33}, "most_limiting_step": "C* + N* → CN*, in the dose and purge of NH3. Its barrier on the bare face is 1.46 eV. Made ten times faster both ways, it raises the growth a few cycles later from 0.041 to 0.33, the most of 24 tried that pile up no residue. Over the last 20 of 200 more cycles the mean growth is 0.33 with that haste, and 0.041 without."}}, "optB88-vdW": {"outcomes": {"50 to 200 °C": "no growth of Ni, with solid C favoured", "225 to 250 °C": "self-limited growth, with solid C favoured", "275 °C": "self-limited growth, with solid Ni3N (which is unstable to its elements at 300 °C, and so stands for an impure film) favoured", "300 to 650 °C": "self-limited growth"}, "°C": [100, 150, 200, 250, 300, 350, 400], "Ni in a cycle": [0, 0, 0.033, 0.87, 1.9, 2.0, 2.3], "Ni from the precursor alone, with no sink for its carbon": [0, 0, 0, 0, 0, 0, 0], "Ni from the precursor alone, if its residues can form solids, and its carbon graphite, with no barrier": [0, 0.018, 0.35, 8.0, 100, 850, 5300], "C left in broken ligands by its first dose": [9.7, 9.5, 9.4, 9.4, 9.5, 9.5, 9.5], "at_200_°C_where_the_cycles_give_no_growth": {"left_on_each_nm2": {"N*": 9.4, "CHC*": 3.7, "C2*": 0.6, "CO*": 0.24}, "most_limiting_step": "NH3* + N* → NH2* + NH*, in the dose and purge of NH3. Its barrier on the bare face is 0.94 eV. Made ten times faster both ways, it raises the growth a few cycles later from 0.033 to 0.05, the most of 23 tried that pile up no residue. Over the last 20 of 200 more cycles the mean growth is 0.052 with that haste, and 0.033 without."}}, "RPBE": {"outcomes": {"50 to 650 °C": "no growth of Ni"}, "°C": [100, 150, 200, 250, 300, 350, 400], "Ni in a cycle": [0, 0, 0, 0, 0, 0, 0], "Ni from the precursor alone, with no sink for its carbon": [0, 0, 0, 0, 0, 0, 0], "Ni from the precursor alone, if its residues can form solids, and its carbon graphite, with no barrier": [0, 0, 0, 0, 0, 0, 0], "C left in broken ligands by its first dose": [0, 0, 0, 0, 0, 0, 0], "at_400_°C_where_the_cycles_give_no_growth": {"left_on_each_nm2": {"N*": 0.56}}}, "rev-vdW-DF2, if every adsorbate crowds every other": {"50 to 250 °C": "no growth of Ni, with solid C favoured", "275 to 300 °C": "self-limited growth, with solid C favoured", "325 °C": "self-limited growth, with solid Ni3N (which is unstable to its elements at 300 °C, and so stands for an impure film) favoured", "350 to 650 °C": "self-limited growth"}}, "one_simulated_cycle": {"about": "Cycle 3 of rev-vdW-DF2's simulation at 350 °C, on each nm². Only the largest amounts are given.", "doses": [{"dose": "Ni(acac)2", "gases_given_off_less_taken_up": {"H2(g)": 11, "CO(g)": 6.8, "Ni(acac)2(g)": -1.7, "HCN(g)": 1.4, "CH2CO(g)": 0.074, "N2(g)": 0.071}, "left_after_its_purge": {"C2*": 3.9, "N*": 2.0, "CN*": 0.97, "C*": 0.063}}, {"dose": "NH3", "gases_given_off_less_taken_up": {"H2(g)": 150, "NH3(g)": -100, "N2(g)": 47, "HCN(g)": 8.8}, "left_after_its_purge": {"N*": 4.5}}]}, "simulated_window_up_to_400_°C": {"rev-vdW-DF2": "300 to 400 °C", "r²SCAN+rVV10": "325 to 400 °C", "optB88-vdW": "300 to 400 °C", "RPBE": "none", "agreement": "The functionals disagree on whether there is one.", "rev-vdW-DF2, if every adsorbate crowds every other": "350 to 400 °C", "what the precursor's own deposition leaves of each window if its carbon can also become graphite with no barrier": {"rev-vdW-DF2": "none", "r²SCAN+rVV10": "none", "optB88-vdW": "none"}, "caveat": "Within rev-vdW-DF2's window, a long dose of the precursor by itself favours solid C. It might go on decomposing on that solid, which the model can't show, so a real window may end far lower.", "solids_within_a_cycle": "At 350 °C rev-vdW-DF2 favours solid C after Ni(acac)2, by 0.96 eV an atom; and Ni3N (which is unstable to its elements at 300 °C, and so stands for an impure film) after NH3, by 0.05 eV an atom. The model keeps such atoms on top, for another dose to remove, so a real film may be less pure, or that solid.", "self-limited growth, without the window's other conditions": {"rev-vdW-DF2": "250 to 400 °C", "r²SCAN+rVV10": "275 to 400 °C", "optB88-vdW": "225 to 400 °C", "RPBE": "none"}}}